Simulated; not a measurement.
{"material": "A free film of antipolar orthorhombic (Pbca) Hf0.5Zr0.5O2 with (001) faces, 6 layers of cations thick, with its lattice free, bare", "series": ["A free film of antipolar orthorhombic (Pbca) Hf0.5Zr0.5O2 with (001) faces, 6 layers of cations thick, bare. What changes is the strain.", "A free film of Hf0.5Zr0.5O2 with faces that come from the fluorite cube's {100}, 6 layers of cations thick, with its lattice free, bare. What changes is the phase and its face.", "A free film of a compound in the phase antipolar orthorhombic (Pbca) with (001) faces, 6 layers of cations thick, with its lattice free, bare. What changes is the compound."], "method": "Plane-wave PAW DFT in VASP 6.6.1, with static nuclei and a 600 eV cutoff, on a neutral periodic film of Hf12Zr12O48 with 14 Å of vacuum and a dipole correction. It was cut from the crystal's r²SCAN+rVV10 structure (indexed on a cell of 10.024, 5.238 and 5.063 Å at 90.0°, 90.0° and 90.0°), with a face of 5.238 × 10.024 Å at 90.0°. Hf and Zr fill alternate planes, which cross the film. Energies are on a 2×1 k-mesh that is shifted off Γ. Levels are on a 2×2 one with Γ, which can miss a band's edge, and so are HSE06's energies, as differences from r²SCAN+rVV10's. One-shot HSE06 is HSE06's energy and levels on r²SCAN+rVV10's orbitals, without self-consistency. There is no vibrational energy, substrate or electrode. It began as the film that was found at that lattice with the help of the learned potential PET-MAD, whose search is in its own record, and r²SCAN+rVV10 then relaxed its atoms and its face's cell, with steps from PET-MAD. Areas are those before that, and its bonds are compared with the crystal's with that strain undone. Every atom was free, with no symmetry. The other functionals' values are single points on that structure and on its crystal's. By our own marks, a film keeps its phase if at most a twentieth of its middle layers' bonds break, as few are new, and as vectors they lie within 0.35 Å of the crystal's on average. A bond that moves by over 1.2 Å counts as broken.", "known_errors": ["r²SCAN+rVV10's bare surface energies, as means over Wulff shapes, against 17 measured on oxides, nearly all by calorimetry on powders: 28% off on average (our mark is 25%), and 7 are too large in size; the changes between them are 79% off (mark 50%), and 37 of 49 go the right way. This missed our marks. The measurements disagree too: monoclinic ZrO2 has 3.45 J/m² by its heat of solution (Radha et al., 2009), and 1.93 by that of adsorbing water (Drazin and Castro, 2015).", "r²SCAN+rVV10's shifts of the outer atoms, against 18 from diffraction on TiO2, Al2O3, MgO and ZnO: 64% off on average (our mark is 40%), and 12 are too large in size; 16 of 18 have the right sign. This missed our marks.", "The crystals' ionisation energies in HSE06, one-shot or self-consistent, against 9 from photoemission on oxides and GaN: 7% off on average (our mark is 10%), and 3 are too large in size; the changes between them are 71% off (mark 50%), and 24 of 27 go the right way. This missed our marks.", "A search with twice the effort, from another seed, found a lower form, by over 0.02 J/m², in 0 of 40 bare films that keep their phase. The largest gain was 0.00 J/m², or 0% of their mean surface energy.", "The records give the forms so found, but a film with no such start may have missed as much.", "In PBEsol, Quantum ESPRESSO's energies for each area differ from VASP's by 1.1% on average, in 82 of our bare films.", "On average over the 306 of our bare Hf0.5Zr0.5O2 films that had both, one-shot HSE06 differs from self-consistent HSE06 by 0.2% in the energy for each area, +0.05 eV (+0.6%) in the ionisation energy and +0.13 eV (+2.4%) in the gap."], "doubts": ["It was cut through a plane of cations, which left at least one face grooved or stepped, with its outer plane only partly filled. Its layers here are equal groups of cations in order of their heights as cut, and one may span two planes.", "Some of these results are doubtful; see the notes after them."], "thickness_at_the_crystal's_density_nm": 1.52, "r²SCAN+rVV10_phase": "Of the 100 bonds that its middle has as cut, it has broken 0, and it has made 0 new. As vectors they lie 0.07 Å from the crystal's. The coordination there is 6.8. So it keeps its phase.", "energies": {"about": "The film's energy over that of its crystal, for the area of its two faces, so it's their mean.", "surface_energy_J_per_m2": {"r²SCAN+rVV10": 2.074, "r²SCAN": 1.802, "PBEsol": 1.655, "LDA": 1.899, "one-shot HSE06": 1.656, "spread_as_percent_of_the_main_value": 20}, "the_compound's_usual_phase": "monoclinic (P2₁/c)", "the_film's_energy_over_that_phase's_crystal_meV_per_cation": {"r²SCAN+rVV10": 588.5, "r²SCAN": 533.5, "PBEsol": 493.0, "LDA": 545.9, "one-shot HSE06": 507.5}, "its_own_crystal's_part_of_that_meV_per_cation": {"r²SCAN+rVV10": 22.0, "r²SCAN": 41.3, "PBEsol": 41.1, "LDA": 27.2, "one-shot HSE06": 55.1}}, "r²SCAN+rVV10_stress": {"principal_strains_percent": [0.62, -0.9], "energy_gained_by_freeing_the_lattice_meV_per_cation": 2.5}, "levels_eV": {"the_top's_vacuum_over_the_bottom's": {"r²SCAN+rVV10": 0.0, "r²SCAN": 0.0, "PBEsol": 0.0, "LDA": 0.0}, "about_the_edges": "Against the vacuum beside each face. The film's own edges are its last filled and first empty levels, wherever in the film they lie. The crystal's edges are those of the bulk, placed by the mean potential at the middle layers' cations, so they leave out surface states and confinement.", "the_film's_own_edges": {"r²SCAN+rVV10": {"top": {"ionisation_energy": 7.14, "electron_affinity": 3.28}, "bottom": {"ionisation_energy": 7.14, "electron_affinity": 3.27}, "gap": 3.87}, "one-shot HSE06": {"top": {"ionisation_energy": 7.89, "electron_affinity": 2.85}, "bottom": {"ionisation_energy": 7.89, "electron_affinity": 2.85}, "gap": 5.04}}, "the_crystal's_edges": {"r²SCAN+rVV10": {"top": {"ionisation_energy": 7.77, "electron_affinity": 3.22}, "bottom": {"ionisation_energy": 7.77, "electron_affinity": 3.22}, "gap": 4.55}, "one-shot HSE06": {"top": {"ionisation_energy": 8.53, "electron_affinity": 2.74}, "bottom": {"ionisation_energy": 8.53, "electron_affinity": 2.74}, "gap": 5.78}}}, "r²SCAN+rVV10_structure": {"about": "Coordinations are Hoppe's effective ones, with their weighted bond lengths. An anion's charge is Bader's, with its hydrogens'. A face's anions are those down to 1.2 Å under its outer layer of cations.", "space_group_within_0.05_A": "Pc", "its_cut_leaves_two_like_faces": true, "the_crystal": {"coordination": 6.9, "bond_A": 2.141, "bader_charge_e": 2.67, "anions": ["8 O on 3 cations at 2.11 Å, -1.33 e", "8 O on 4 cations at 2.18 Å, -1.34 e"]}, "layers_of_cations_from_the_top": {"coordination": [5.6, 6.7, 6.8, 6.8, 6.7, 5.6], "bond_A": [2.084, 2.138, 2.14, 2.14, 2.138, 2.084], "bader_charge_e": [2.59, 2.65, 2.67, 2.67, 2.65, 2.59]}, "each_face's_anions_and_any_foreign_ones_inside": {"top": ["2 O on 2 cations at 1.97 Å, -1.22 e", "4 O on 3 cations at 2.12 Å, -1.30 e", "2 O on 4 cations at 2.19 Å, -1.34 e"], "bottom": ["2 O on 2 cations at 1.97 Å, -1.22 e", "4 O on 3 cations at 2.12 Å, -1.30 e", "2 O on 4 cations at 2.19 Å, -1.34 e"]}, "cell_A": [[5.271, 0.0, 0.0], [-0.001, 9.934, 0.0], [0.0, 0.0, 30.4]], "fractional_positions": {"O": "0.2932 0.7070 0.7694; 0.7980 0.7923 0.7691; 0.7358 0.5024 0.7113; 0.2399 0.0005 0.7106; 0.2162 0.4876 0.7080; 0.7178 0.0171 0.7074; 0.7035 0.7546 0.6879; 0.2031 0.7445 0.6877; 0.6186 0.2922 0.6499; 0.1212 0.2061 0.6487; 0.7747 0.5244 0.6258; 0.2737 0.9768 0.6248; 0.2464 0.4747 0.6245; 0.7460 0.0267 0.6236; 0.3911 0.7041 0.6036; 0.8921 0.7938 0.6018; 0.8888 0.2908 0.5649; 0.3859 0.2079 0.5638; 0.7509 0.5248 0.5425; 0.2512 0.9772 0.5417; 0.2752 0.4768 0.5415; 0.7757 0.0250 0.5407; 0.1388 0.7084 0.5198; 0.6347 0.7904 0.5182; 0.6347 0.2904 0.4818; 0.1387 0.2084 0.4802; 0.7757 0.5251 0.4593; 0.2752 0.9768 0.4585; 0.2512 0.4772 0.4583; 0.7509 0.0248 0.4575; 0.3859 0.7079 0.4362; 0.8888 0.7908 0.4351; 0.8921 0.2938 0.3981; 0.3911 0.2041 0.3964; 0.7461 0.5267 0.3764; 0.2464 0.9747 0.3755; 0.2737 0.4768 0.3752; 0.7747 0.0244 0.3742; 0.1213 0.7061 0.3513; 0.6186 0.7922 0.3501; 0.2032 0.2446 0.3123; 0.7035 0.2546 0.3121; 0.7178 0.5170 0.2926; 0.2162 0.9876 0.2920; 0.2399 0.5005 0.2894; 0.7358 0.0024 0.2887; 0.7980 0.2923 0.2309; 0.2933 0.2070 0.2306", "Zr": "0.4841 0.8467 0.7386; 0.9736 0.9136 0.6697; 0.9708 0.3887 0.6669; 0.5462 0.3831 0.5840; 0.5485 0.8761 0.5821; 0.9790 0.3851 0.5010; 0.9790 0.8851 0.4990; 0.5485 0.3762 0.4178; 0.5462 0.8831 0.4160; 0.9709 0.8888 0.3331; 0.9736 0.4136 0.3303; 0.4841 0.3468 0.2613", "Hf": "0.9841 0.6525 0.7359; 0.4739 0.5895 0.6692; 0.4709 0.1090 0.6658; 0.0468 0.1142 0.5837; 0.0491 0.6193 0.5825; 0.4782 0.1118 0.5010; 0.4782 0.6118 0.4990; 0.0491 0.1193 0.4175; 0.0468 0.6142 0.4163; 0.4709 0.6091 0.3342; 0.4739 0.0896 0.3308; 0.9841 0.1525 0.2641"}}, "notes_on_the_results": {"doubts": ["It isn't the lowest form, as even at the crystal's own lattice a film that we count as having left this phase lies 0.15 J/m² lower in r²SCAN+rVV10."]}, "run_times": ["a crystal's r²SCAN+rVV10 relaxation in VASP, with steps from PET-MAD, 2 runs (12 to 24 atoms): 255 to 538 s each on 16 vCPUs (AMD EPYC).", "a search of the faces with the learned potential PET-MAD, 6 runs (72 atoms): 213 to 472 s each on 16 vCPUs (AMD EPYC, Intel Xeon).", "a film's r²SCAN+rVV10 relaxation in VASP, with steps from PET-MAD, 7 runs (72 atoms): 866 to 1,461 s each on 16 vCPUs (AMD EPYC).", "relaxations with the learned potential PET-MAD, 4 runs (72 atoms): 51 to 101 s each on 8 vCPUs (AMD EPYC, Intel Xeon).", "a film's single points in VASP, in r²SCAN+rVV10, r²SCAN, PBEsol and the LDA, with Bader's charges by critic2 (72 atoms): 1,767 s on 16 vCPUs (AMD EPYC).", "a film's one-shot HSE06 single point in VASP, after one in r²SCAN+rVV10 (72 atoms): 1,526 s on 32 vCPUs (AMD EPYC).", "a crystal's single points in VASP, in r²SCAN+rVV10, r²SCAN, PBEsol and the LDA, with Bader's charges by critic2 (24 atoms): 455 s on 8 vCPUs (AMD EPYC).", "a crystal's one-shot HSE06 single point in VASP, after one in r²SCAN+rVV10, 2 runs (24 atoms): 251 to 337 s each on 16 vCPUs (AMD EPYC).", "a crystal's single points in VASP, in r²SCAN+rVV10, r²SCAN, PBEsol and the LDA, with Bader's charges by critic2, 2 runs (12 to 24 atoms): 322 to 362 s each on 16 vCPUs (AMD EPYC).", "a crystal's one-shot HSE06 single point in VASP, after one in r²SCAN+rVV10 (12 atoms): 210 s on 8 vCPUs (AMD EPYC)."]}